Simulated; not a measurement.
{"formula": "KNOF2", "space_group": "Pnma", "property": "phonon spectrum", "method": {"name": "harmonic phonons by finite displacements in r²SCAN", "program": "The DFT code for the forces and phonopy 4.13 for the interpolation, with our own scripts for the force constants and sums", "known_error": "In our tests of r²SCAN on insulators without moments, the highest optical frequency at Γ, without any longitudinal shift, was typically 1.3% from the measured one (91 crystals) and the entropy at 298 K 1.2% (62), with nine in ten within about 6 and 4%, but one soft polar mode was 30% too low."}, "notes": ["The force constants are from frozen waves at 8 distinct wavevectors, on a superlattice that is at least 12 Å across.", "The LO–TO splitting is from Born charges and ε∞ found by perturbation theory with r²SCAN.", "The optical frequencies at Γ are without the shift of the longitudinal modes.", "The sums over the modes are given whether or not the crystal survives to each temperature, and leave out anharmonicity and thermal expansion.", "An instability between the calculated wavevectors could be missed, as could a weak one to a uniform strain.", "The Debye temperature is that of a Debye spectrum with the same mean frequency, and can lie far from the usual one, which rests on the sound waves.", "The dispersion's lines are in the reciprocal axes of the conventional cell, and run from Γ up to the wave that doubles the primitive cell. A point with * is interpolated, which is least sure for the lowest branches, and can make a real mode imaginary. At ζ = 0 the longitudinal modes have their shift for that direction.", "Wavevectors q are in the reciprocal axes of the conventional cell.", "The remaining notes are on the crystal's structure and ground state.", "The gap in r²SCAN is typically 20 to 30% too narrow, by our tests."], "caution": "The crystal's structure or ground state is in some doubt; see the notes after the results.", "values": {"has_imaginary_modes": false, "highest_frequency_cm-1": 2066, "optical_frequencies_at_gamma_cm-1": [59, 66, 69, 78, 82, 88, 92, 93, 94, 95, 96, 96, 99, 103, 111, 131, 132, 135, 138, 147, 150, 151, 151, 158, 165, 166, 170, 180, 186, 189, 190, 191, 191, 199, 214, 221, 227, 228, 231, 240, 247, 319, 324, 338, 355, 443, 444, 461, 477, 477, 483, 516, 518, 2028, 2032, 2036, 2061], "highest_longitudinal_frequency_at_gamma_cm-1": 2066, "frequencies_at_zone_boundary_cm-1": {"q = (0, 0, 1/2)": [39, 39, 44, 44, 66, 66, 82, 82, 83, 83, 92, 92, 95, 95, 105, 105, 105, 105, 127, 127, 144, 144, 146, 146, 154, 154, 164, 164, 175, 175, 184, 184, 186, 186, 201, 201, 202, 202, 232, 232, 233, 233, 239, 239, 328, 328, 358, 358, 443, 443, 469, 469, 480, 480, 522, 522, 2035, 2035, 2063, 2063], "q = (1/2, 0, 0)": [42, 42, 54, 54, 76, 76, 76, 76, 78, 78, 88, 88, 93, 93, 98, 98, 100, 100, 121, 121, 140, 140, 146, 146, 158, 158, 162, 162, 170, 170, 189, 189, 192, 192, 212, 212, 213, 213, 225, 225, 232, 232, 236, 236, 325, 325, 350, 350, 451, 451, 460, 460, 499, 499, 523, 523, 2031, 2031, 2052, 2052], "q = (1/2, 0, 1/2)": [46, 46, 64, 64, 64, 64, 69, 69, 87, 87, 89, 89, 98, 98, 103, 103, 110, 110, 116, 116, 140, 140, 148, 148, 150, 150, 158, 158, 183, 183, 185, 185, 189, 189, 207, 207, 217, 217, 225, 225, 228, 228, 235, 235, 334, 334, 349, 349, 455, 455, 456, 456, 505, 505, 512, 512, 2040, 2040, 2050, 2050], "q = (0, 1/2, 0)": [51, 51, 57, 57, 73, 73, 80, 80, 81, 81, 86, 86, 87, 87, 104, 104, 119, 119, 121, 121, 134, 134, 135, 135, 160, 160, 174, 174, 180, 180, 182, 182, 191, 191, 194, 194, 211, 211, 224, 224, 232, 232, 289, 289, 332, 332, 336, 336, 447, 447, 474, 474, 512, 512, 512, 512, 2030, 2030, 2042, 2042], "q = (0, 1/2, 1/2)": [58, 58, 60, 60, 66, 66, 77, 77, 85, 85, 86, 86, 94, 94, 103, 103, 115, 115, 118, 118, 134, 134, 135, 135, 172, 172, 174, 174, 177, 177, 183, 183, 189, 189, 194, 194, 208, 208, 222, 222, 251, 251, 275, 275, 324, 324, 341, 341, 448, 448, 477, 477, 489, 489, 519, 519, 2030, 2030, 2046, 2046], "q = (1/2, 1/2, 0)": [60, 60, 60, 60, 69, 69, 69, 69, 85, 85, 85, 85, 91, 91, 91, 91, 117, 117, 117, 117, 141, 141, 141, 141, 172, 172, 172, 172, 176, 176, 176, 176, 187, 187, 187, 187, 212, 212, 212, 212, 273, 273, 273, 273, 332, 332, 332, 332, 468, 468, 468, 468, 503, 503, 503, 503, 2037, 2037, 2037, 2037], "q = (1/2, 1/2, 1/2)": [60, 60, 60, 60, 72, 72, 72, 72, 85, 85, 85, 85, 97, 97, 97, 97, 110, 110, 110, 110, 145, 145, 145, 145, 168, 168, 168, 168, 179, 179, 179, 179, 189, 189, 189, 189, 217, 217, 217, 217, 264, 264, 264, 264, 334, 334, 334, 334, 468, 468, 468, 468, 500, 500, 500, 500, 2038, 2038, 2038, 2038]}, "dispersion_cm-1": {"(ζ, 0, 0)": {"ζ = 0": [0, 0, 0, 59, 66, 69, 78, 82, 88, 92, 94, 94, 95, 96, 97, 99, 103, 111, 131, 132, 135, 138, 147, 150, 151, 151, 158, 166, 170, 173, 180, 186, 190, 191, 191, 199, 211, 214, 221, 227, 228, 231, 247, 258, 319, 324, 349, 355, 443, 444, 461, 477, 477, 516, 518, 527, 2028, 2032, 2044, 2061], "ζ = 1/4*": [21, 29, 41, 59, 67, 70, 73, 81, 81, 90, 90, 91, 95, 96, 97, 99, 107, 108, 118, 129, 136, 138, 147, 147, 154, 158, 161, 167, 168, 171, 184, 188, 189, 192, 199, 204, 212, 219, 224, 224, 226, 229, 243, 250, 322, 325, 349, 353, 444, 449, 458, 472, 484, 511, 520, 526, 2029, 2032, 2046, 2058], "ζ = 1/2": [42, 42, 54, 54, 76, 76, 76, 76, 78, 78, 88, 88, 93, 93, 98, 98, 100, 100, 121, 121, 140, 140, 146, 146, 158, 158, 162, 162, 170, 170, 189, 189, 192, 192, 212, 212, 213, 213, 225, 225, 232, 232, 236, 236, 325, 325, 350, 350, 451, 451, 460, 460, 499, 499, 523, 523, 2031, 2031, 2052, 2052]}, "(0, ζ, 0)": {"ζ = 0": [0, 0, 0, 59, 66, 69, 78, 82, 88, 93, 94, 95, 95, 96, 96, 99, 103, 111, 131, 132, 135, 138, 147, 151, 151, 154, 158, 165, 166, 170, 180, 186, 189, 190, 191, 199, 202, 214, 221, 227, 231, 240, 247, 319, 321, 324, 338, 355, 443, 444, 477, 477, 483, 516, 518, 528, 2028, 2032, 2036, 2061], "ζ = 1/4*": [28, 31, 57, 63, 69, 73, 73, 84, 84, 86, 86, 86, 91, 95, 102, 103, 107, 118, 121, 124, 128, 134, 140, 148, 160, 163, 167, 171, 173, 179, 180, 181, 185, 192, 194, 199, 212, 216, 221, 224, 226, 228, 268, 307, 327, 327, 336, 349, 445, 446, 474, 476, 494, 514, 515, 524, 2031, 2032, 2034, 2054], "ζ = 1/2": [51, 51, 57, 57, 73, 73, 80, 80, 81, 81, 86, 86, 87, 87, 104, 104, 119, 119, 121, 121, 134, 134, 135, 135, 160, 160, 174, 174, 180, 180, 182, 182, 191, 191, 194, 194, 211, 211, 224, 224, 232, 232, 289, 289, 332, 332, 336, 336, 447, 447, 474, 474, 512, 512, 512, 512, 2030, 2030, 2042, 2042]}, "(0, 0, ζ)": {"ζ = 0": [0, 0, 0, 59, 66, 69, 78, 82, 88, 92, 93, 94, 95, 96, 96, 102, 103, 111, 131, 134, 135, 141, 147, 150, 151, 151, 158, 165, 166, 170, 186, 189, 190, 191, 191, 199, 203, 214, 227, 228, 231, 240, 241, 247, 319, 338, 355, 361, 443, 444, 461, 477, 477, 483, 518, 526, 2032, 2036, 2061, 2066], "ζ = 1/4*": [20, 23, 34, 55, 59, 74, 80, 82, 86, 89, 91, 93, 94, 96, 99, 103, 106, 110, 127, 129, 138, 147, 148, 150, 151, 151, 159, 166, 166, 177, 184, 185, 188, 191, 194, 199, 203, 210, 228, 230, 232, 238, 238, 245, 322, 335, 356, 360, 443, 444, 463, 474, 478, 482, 519, 525, 2033, 2036, 2061, 2065], "ζ = 1/2": [39, 39, 44, 44, 66, 66, 82, 82, 83, 83, 92, 92, 95, 95, 105, 105, 105, 105, 127, 127, 144, 144, 146, 146, 154, 154, 164, 164, 175, 175, 184, 184, 186, 186, 201, 201, 202, 202, 232, 232, 233, 233, 239, 239, 328, 328, 358, 358, 443, 443, 469, 469, 480, 480, 522, 522, 2035, 2035, 2063, 2063]}}, "density_of_states": {"bin_width_cm-1": 200, "percent_of_modes": [60, 20, 13, 0, 0, 0, 0, 0, 0, 0, 7]}, "mean_frequency_cm-1": 327, "mean_frequency_by_element_cm-1": {"K": 133, "N": 634, "O": 487, "F": 191}, "debye_temperature_of_the_mean_frequency_K": 628, "widest_gap_cm-1": 1500, "branch_groups": [{"branches": 48, "range_cm-1": [0, 361], "kinetic_energy_percent": {"F": 48, "K": 25, "O": 18}}, {"branches": 8, "range_cm-1": [443, 528], "kinetic_energy_percent": {"N": 67, "O": 20, "F": 13}}, {"branches": 4, "range_cm-1": [2028, 2066], "kinetic_energy_percent": {"N": 54, "O": 46}}], "zero_point_energy_meV_per_atom": 60.9, "vibrational_free_energy_meV_per_atom": {"50 K": 60, "100 K": 57, "200 K": 40, "298 K": 13, "600 K": -107, "1000 K": -321}, "vibrational_entropy_J_per_K_mol_atoms": {"50 K": 3.6, "100 K": 10.5, "200 K": 21.8, "298 K": 29.8, "600 K": 45.3, "1000 K": 57.2}, "isochoric_heat_capacity_J_per_K_mol_atoms": {"50 K": 6.7, "100 K": 13.3, "200 K": 18.9, "298 K": 21.0, "600 K": 22.9, "1000 K": 23.9}, "isochoric_specific_heat_at_298_K_J_per_g_K": 0.979, "mean_on_site_force_constant_N_per_m": {"K": 48, "N": 709, "O": 657, "F": 52}, "rms_displacement_along_one_axis_at_298_K_Å": {"K": 0.159, "N": 0.173, "O": 0.203, "F": 0.178}, "rms_displacement_along_one_axis_at_0_K_Å": {"K": 0.064, "N": 0.076, "O": 0.087, "F": 0.08}, "rms_displacement_by_axis_at_298_K_Å": {"K": {"a": 0.165, "b": 0.144, "c": 0.166}, "N": {"a": 0.168, "b": 0.166, "c": 0.184}, "O": {"a": 0.227, "b": 0.201, "c": 0.177}, "F": {"a": 0.188, "b": 0.146, "c": 0.195}}}, "structure": {"cell": {"a": 6.838, "b": 6.279, "c": 7.309}, "sites": [["K", "4c", 0.1152, 0.25, 0.1172], ["N", "4c", 0.0191, 0.25, 0.7117], ["O", "4c", 0.0485, 0.25, 0.5628], ["F", "8d", 0.1739, 0.0186, 0.8156]], "relaxed_in": "r²SCAN", "starting_structure": "a calculated one from the Materials Project"}, "ground_state": {"method": "r²SCAN", "program": "dft", "energy_above_hull_meV_per_atom": 0, "magnetic_order": "none"}, "notes_on_the_results": {"notes": ["The zone's boundary is listed only where a wave doubles the cell. The softest mode there has 35% of its kinetic energy on F, 35% on K, 17% on O and 13% on N, and moves the atoms mostly along a.", "The remaining notes are on the crystal's structure and ground state.", "The crystal's relaxation moved far from the starting structure."]}, "run_times": {"this_property": ["r²SCAN single point, 19 runs (20 atoms, 32 k-points): 14 to 21 s each on 4 vCPUs (AMD EPYC), summing to 5.5 min.", "r²SCAN single point, 60 runs (40 atoms, 16 k-points): 10 to 18 s each on 16 vCPUs, summing to 13 min.", "r²SCAN DFPT permittivity and Born charges with their ground state (20 atoms, 36 k-points, further k-points of its own for the field's response): 11 s on 16 vCPUs (AMD EPYC).", "phonopy, phonon spectrum and thermal properties from given force constants (20 atoms): 8 s on 4 vCPUs (Intel Xeon).", "phonopy, phonon density of states from given force constants (20 atoms): 2 s on 4 vCPUs (Intel Xeon).", "phonopy, phonon dispersion from given force constants (20 atoms): 2 s on 4 vCPUs (Intel Xeon).", "Together these used 3.9 vCPU-hours."]}}